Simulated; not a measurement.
{"formula": "Mg2ZrN2", "space_group": "P-3m1", "property": "electric field gradients and quadrupole couplings", "method": {"name": "r²SCAN+rVV10", "program": "dft", "known_error": "In our tests on 74 crystals, 83 quadrupole couplings of various elements lay typically 10% from the measured ones, and within 25% four times in five, though small ones can be far off."}, "notes": ["The gradients are for atoms at rest. Vzz is the tensor's principal value of largest size. A coupling is the size of eQVzz/h, for the isotope's tabulated quadrupole moment Q (Stone, IAEA, INDC(NDS)-0833, 2021)."], "caution": "Some of these results are doubtful; see the notes after them.", "values": {"sites": {"Mg": {"Vzz_1e21_V_per_m2": -0.76, "asymmetry": 0.0, "isotope": "25Mg", "quadrupole_coupling_size_MHz": 3.65, "highest_NQR_line_MHz": 1.1}, "Zr": {"Vzz_1e21_V_per_m2": 0.3, "asymmetry": 0.0, "isotope": "91Zr", "quadrupole_coupling_size_MHz": 1.29, "highest_NQR_line_MHz": 0.387}, "N": {"Vzz_1e21_V_per_m2": 0.4, "asymmetry": 0.0, "Vzz_axis": "along c", "isotope": "14N", "quadrupole_coupling_size_MHz": 0.196, "highest_NQR_line_MHz": 0.147}}}, "structure": {"cell": {"a": 3.19, "c": 7.717}, "sites": [["Mg", "2d", "1/3", "2/3", 0.3278], ["Zr", "1a", 0, 0, 0], ["N", "2d", "1/3", "2/3", 0.8348]], "relaxed_in": "r²SCAN+rVV10", "starting_structure": "a calculated one from the Alexandria database"}, "ground_state": {"method": "r²SCAN+rVV10", "program": "dft", "energy_above_hull_meV_per_atom": 97, "magnetic_order": "none"}, "notes_on_the_results": {"notes": ["By Löwdin's projections, N's p orbital along the axis of Vzz holds 1.53 electrons, and the two across it 1.53 each on average. These counts move charge from anions to cations, so they compare only between sites with like neighbours, and to about 0.03 electron. In our tests an imbalance of under 0.2 electron followed the gradient poorly.", "At Mg and Zr, a coarser mesh of k-points may change the gradient by up to a quarter, or by 0.04 × 10²¹ V/m² where it is small."]}, "run_times": {"this_property": ["r²SCAN+rVV10 single point with electric field gradients (5 atoms, 6,561 k-points): 8 s on 16 vCPUs (AMD EPYC).", "r²SCAN+rVV10 single point with electric field gradients (5 atoms, 3,087 k-points): 15 s on 4 vCPUs (AMD EPYC).", "r²SCAN+rVV10 single point (5 atoms, 1,701 k-points): 13 s on 4 vCPUs (AMD EPYC).", "Together these used 4.0 vCPU-minutes."]}}